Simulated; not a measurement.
{"series": "WF6* → WF5* + F*, on the clean faces of conductors", "what_changes": "the face", "about": "These values are gathered from the members' own records, and the series may have further members that aren't given here. A pair of members is compared in the methods that have both. The methods disagree on it if two put it in opposite orders, each by more than any stated margin, and it's otherwise too close to tell if one is within that margin. Signs are counted likewise. A percentage is null where the mean size is within the margin. Agreement between methods doesn't show that they're right.", "quantities": [{"quantity": "the reaction's energy, in eV", "methods_and_checks": ["Plane-wave PAW DFT. rev-vdW-DF2 made the structures and vibrations, from starts that learned potentials proposed, and r²SCAN+rVV10, optB88-vdW and RPBE are single points on those structures. optB88-vdW is close kin to rev-vdW-DF2, so their agreement shows little, and RPBE has no dispersion, so it binds large fragments too weakly. A star marks what is adsorbed. Each fragment is alone in its cell on a clean face, where a film that grows is crowded and rough. Energies are electronic, with no zero-point energy unless they say so. Against 9 binding energies of H, O and small molecules on Ru, Rh and Ir, derived from measurements, the mean absolute error was 0.33 eV (29% of the mean size) in rev-vdW-DF2, 0.49 (43%) in r²SCAN+rVV10, 0.33 (29%) in optB88-vdW and 0.29 (25%) in RPBE. In rev-vdW-DF2, all of them were too strong. RPBE's error is mostly that of NH₃ and two alkanes, which it binds too weakly or not at all. In rev-vdW-DF2, 7 differences between them of over 0.2 eV (0.61 on average) were 25% off, and 100% had the right sign. So rev-vdW-DF2 missed our pass mark (0.2 eV and 25%, with differences under 50% off and 85% right in sign). Trends between faces are barely tested. No measured case had a halogen, a precursor or a large ligand, or was on Mo or a compound. In all 26 whole reactions that were checked against tabulated enthalpies (of metal halides, carbonyls and RuO₄), all four methods put the way from the gaseous precursor to the film too far uphill, by a mean 1.6 to 1.9 eV a molecule (47% to 57% of the mean size). Their spread doesn't show this error, and how it's shared among the steps is unknown."], "members": [{"member": "W(110)", "note": "WF6* is taken as it lands from the gas, with no full bond from its W to the slab. A form with one may be much lower, and may be the one in which it lands on another face. ", "rev-vdW-DF2": -1.99, "r²SCAN+rVV10": -2.14, "optB88-vdW": -1.86, "RPBE": -1.49}, {"member": "tetragonal WSi₂(112)", "note": "WF6* is taken as it lands from the gas, with no full bond from its W to the slab. A form with one may be much lower, and may be the one in which it lands on another face.", "rev-vdW-DF2": -1.27, "r²SCAN+rVV10": -1.25, "optB88-vdW": -1.22, "RPBE": -1.07}], "agreement": {"margin": 0.05, "all methods but RPBE": {"on_each_member's_sign": {"agree": 2, "disagree": 0}, "on_each_pair's_order": {"agree": 1, "disagree": 0}}, "all methods": {"on_each_member's_sign": {"agree": 2, "disagree": 0}, "on_each_pair's_order": {"agree": 1, "disagree": 0}}, "r²SCAN+rVV10 against rev-vdW-DF2": {"on_each_member's_sign": {"agree": 2, "disagree": 0}, "on_each_pair's_order": {"agree": 1, "disagree": 0}, "mean_difference": -0.065, "mean_absolute_difference_as_percent_of_the_mean_size": 5.2, "mean_absolute_difference_in_changes_between_members_as_percent_of_their_mean_size": 23.6}, "optB88-vdW against rev-vdW-DF2": {"on_each_member's_sign": {"agree": 2, "disagree": 0}, "on_each_pair's_order": {"agree": 1, "disagree": 0}, "mean_difference": 0.09, "mean_absolute_difference_as_percent_of_the_mean_size": 5.5, "mean_absolute_difference_in_changes_between_members_as_percent_of_their_mean_size": 11.1}, "RPBE against rev-vdW-DF2": {"on_each_member's_sign": {"agree": 2, "disagree": 0}, "on_each_pair's_order": {"agree": 1, "disagree": 0}, "mean_difference": 0.35, "mean_absolute_difference_as_percent_of_the_mean_size": 21.5, "mean_absolute_difference_in_changes_between_members_as_percent_of_their_mean_size": 41.7}}}, {"quantity": "the barrier, as the rise from the reactants to the highest of them, the top and the products, in eV", "methods_and_checks": ["Plane-wave PAW DFT. rev-vdW-DF2 made the structures and vibrations, from starts that learned potentials proposed, and r²SCAN+rVV10, optB88-vdW and RPBE are single points on those structures. optB88-vdW is close kin to rev-vdW-DF2, so their agreement shows little, and RPBE has no dispersion, so it binds large fragments too weakly. A star marks what is adsorbed. Each fragment is alone in its cell on a clean face, where a film that grows is crowded and rough. Energies are electronic, with no zero-point energy unless they say so. Against 15 barriers of small molecules on Ru, Rh, Ir and NiAl, derived from measurements (three are those of functionals that match molecular beams, one of them RPBE), the mean absolute error was 0.41 eV (46% of the mean size) in rev-vdW-DF2, 0.50 (55%) in r²SCAN+rVV10, 0.35 (39%) in optB88-vdW and 0.16 (18%) in RPBE. On average rev-vdW-DF2 put the 7 from the gas 0.56 eV (77%) too low, the 5 splittings on the surface 0.29 eV (31%) too low and the 3 recombinations 0.28 eV (22%) too high. In rev-vdW-DF2, 29 differences between them of over 0.2 eV (0.87 on average) were 58% off, and 86% had the right sign. So rev-vdW-DF2 missed our pass mark (0.2 eV and 25%, with differences under 50% off and 85% right in sign). RPBE met it. Trends between faces are barely tested. No measured case had a halogen, a precursor or a large ligand, or was on Mo or a silicide. In all 26 whole reactions that were checked against tabulated enthalpies (of metal halides, carbonyls and RuO₄), all four methods put the way from the gaseous precursor to the film too far uphill, by a mean 1.6 to 1.9 eV a molecule (47% to 57% of the mean size). Their spread doesn't show this error, and how it's shared among the steps is unknown."], "members": [{"member": "W(110)", "note": "WF6* is taken as it lands from the gas, with no full bond from its W to the slab. A form with one may be much lower, and may be the one in which it lands on another face. ", "rev-vdW-DF2": 0.0, "r²SCAN+rVV10": 0.0, "optB88-vdW": 0.0, "RPBE": 0.0}, {"member": "tetragonal WSi₂(112)", "note": "The saddle's mode hardly changes the reacting W–F distance, so it's mainly another motion, such as a turn, a slide or an approach to the slab. WF6* is taken as it lands from the gas, with no full bond from its W to the slab. A form with one may be much lower, and may be the one in which it lands on another face.", "rev-vdW-DF2": 0.08, "r²SCAN+rVV10": 0.08, "optB88-vdW": 0.11, "RPBE": 0.29}], "agreement": {"margin": 0.05, "all methods but RPBE": {"on_each_member's_sign": {"agree": 1, "disagree": 0, "too_close_to_tell": 1}, "on_each_pair's_order": {"agree": 1, "disagree": 0}}, "all methods": {"on_each_member's_sign": {"agree": 1, "disagree": 0, "too_close_to_tell": 1}, "on_each_pair's_order": {"agree": 1, "disagree": 0}}, "r²SCAN+rVV10 against rev-vdW-DF2": {"on_each_member's_sign": {"agree": 1, "disagree": 0, "too_close_to_tell": 1}, "on_each_pair's_order": {"agree": 1, "disagree": 0}, "mean_difference": 0.0, "mean_absolute_difference_as_percent_of_the_mean_size": null, "mean_absolute_difference_in_changes_between_members_as_percent_of_their_mean_size": 0.0}, "optB88-vdW against rev-vdW-DF2": {"on_each_member's_sign": {"agree": 1, "disagree": 0, "too_close_to_tell": 1}, "on_each_pair's_order": {"agree": 1, "disagree": 0}, "mean_difference": 0.015, "mean_absolute_difference_as_percent_of_the_mean_size": null, "mean_absolute_difference_in_changes_between_members_as_percent_of_their_mean_size": 37.5}, "RPBE against rev-vdW-DF2": {"on_each_member's_sign": {"agree": 1, "disagree": 0, "too_close_to_tell": 1}, "on_each_pair's_order": {"agree": 1, "disagree": 0}, "mean_difference": 0.105, "mean_absolute_difference_as_percent_of_the_mean_size": null, "mean_absolute_difference_in_changes_between_members_as_percent_of_their_mean_size": 262.5}}}]}